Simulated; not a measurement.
{"title": "Diffusion of In through TiN, by N vacancies", "series": ["Guests in TiN, on the N site", "In in conducting nitrides, on a non-metal's site"], "method": "Plane-wave PAW DFT in our DFT code, in a neutral periodic cell of the ideal crystal, of fixed size, at 0 K, with no zero-point energy or spin–orbit coupling. The learned potential PET-OMat-S 1.0 proposed starting structures, and gives none of the values. r²SCAN relaxed them with quicker settings: a 2×2×2 k-mesh, a smearing of 0.2 eV, coarser grids, larger cores for a host's late metals, and plane waves that fade out around 390 eV. r²SCAN's energies are single points at those structures, on a 6×6×6 mesh (interpolated from a coarser one) with that cutoff at 510 eV and a search for lower electronic and magnetic states, and are extrapolated from a smearing of 0.1 eV to none. PBEsol, RPBE and optB86b-vdW gave single points on the coarse mesh, with spin only where r²SCAN has moments and with those structures stretched to each one's own lattice, and take r²SCAN's correction for the mesh.", "search": "The potential found 4 forms and tried 30 paths between them. r²SCAN then made 5 relaxations, screened the saddles that could matter by single points, and made 5 climbing-image elastic bands, from bent starts. No saddle's vibrations were calculated. The search allows one vacancy, within 5.4 Å of the guest, and at most one host atom on a wrong site, so it leaves out clusters of vacancies. This is diffusion through the perfect lattice, while in a real film grain boundaries are often much faster.", "definitions": "The migration barrier is the highest saddle of the lowest path found on which the guest can travel without end, over the defect's lowest form. The pair has to travel as a whole, so the vacancy must also get round the guest, or leave it and come back. A binding energy is positive where the two attract. The activation energies are the highest saddle over the lone guest on its site, with and without the cost of making the vacancy, and hold at low temperature while few guests are paired. But where a vacancy costs less than the binding energy, most guests on these sites are paired in equilibrium, so the one with equilibrium vacancies counts from the pair, and equals the migration barrier. Clusters aren't allowed for. A guest that prefers another sort of site has to pay that difference too. A removed host atom goes to a reservoir at either of two limits. Each is where the host meets that pure element (hexagonal close-packed Ti; N₂ gas) or, if that comes first, where the other element's vacancies cost nothing. Each method has its own limits, which are named as in r²SCAN. These are outer bounds, which ignore antisites, the host's other compounds and any that the guest would form. A relaxation volume is by how much the defect would swell a free crystal, and directions are on the conventional cell's three axes.", "known_errors": "Against measurements, the main method's activation energies with equilibrium vacancies, taken at a pure element's chemical potential or midway between the two and not at these records' narrower limits, were 51% off on average (2.25 eV, and at worst 101% too high, for Mo in MoSi₂) for 10 cases in TiC, ZrC, NbC, NiAl, MoSi₂, TiSi₂, CoSi₂ and TiN, and 9 were too high. That misses our mark for the values. The other functionals erred alike. The cell's size and the search's limits explain a part. The rest, which wasn't tested, is probably that real samples are off stoichiometry, and diffuse by clusters of defects or along boundaries. So diffusion in a real film may be many decades faster. The barrier wasn't checked apart from the other terms. In tests, a final mesh 1.6 times as dense moved 9 barriers by 0.01 eV on average (0.4% of their size, and 0.03 eV at most), and 21 vacancies' formation energies by 0.03 eV on average (1.4% of their size, and 0.13 eV at most). Cells of twice the size moved 14 barriers by 0.09 eV on average (3.0% of their size, and 0.39 eV at most), and 12 vacancies' formation energies by 0.07 eV on average (2.3% of their size, and 0.29 eV at most). VASP in our DFT code's place moved 7 barriers by 0.01 eV on average (0.3% of their size, and 0.02 eV at most), and 4 vacancies' formation energies by 0.01 eV on average (0.3% of their size, and 0.02 eV at most). The search can miss a lower path or form. Of 53 routes that a test searched again, twice as hard and with other potentials, 4 ended with a saddle or a resting form over 0.1 eV lower, and 2 with one that much higher, by up to 23% of the barrier. Binding energies are less sure in proportion. The denser mesh moved 7 of them by 0.03 eV on average (9% of their size, and 0.06 eV at most), and the larger cells moved 10 by 0.04 eV (10%, and 0.14 eV at most).", "doubts": ["Some of these results are doubtful; see the notes after them."], "host": {"name": "TiN", "structure": "rock salt", "space_group": "Fm-3m (225)", "r²SCAN lattice constants, Å": [4.232, 4.232, 4.232], "r²SCAN bulk modulus, GPa": 296, "supercell": "128 sites, at least 11.97 Å from their images", "formation energy, eV per atom": {"r²SCAN": -1.95, "PBEsol": -1.93, "RPBE": -1.52, "optB86b-vdW": -1.94}, "r²SCAN mean Bader charges, e": {"Ti": 1.83, "N": -1.83}, "r²SCAN chemical potentials, in eV from the pure elements'": {"Ti-rich (where N vacancies cost nothing)": {"Ti": -0.89, "N": -3.01}, "N-rich (where Ti vacancies cost nothing)": {"Ti": -3.11, "N": -0.8}}}, "values": {"migration barrier, eV": {"r²SCAN": 3.26, "PBEsol": 3.17, "RPBE": 2.85, "optB86b-vdW": 3.2}, "vacancy's formation energy, eV": {"against pure N": {"r²SCAN": 3.01, "PBEsol": 2.77, "RPBE": 2.05, "optB86b-vdW": 2.93}, "Ti-rich (where N vacancies cost nothing)": {"r²SCAN": 0.0, "PBEsol": 0.0, "RPBE": 0.0, "optB86b-vdW": 0.0}, "N-rich (where Ti vacancies cost nothing)": {"r²SCAN": 2.22, "PBEsol": 2.54, "RPBE": 1.76, "optB86b-vdW": 2.52}}, "activation energy with equilibrium vacancies, eV": {"Ti-rich (where N vacancies cost nothing)": {"r²SCAN": 3.26, "PBEsol": 3.17, "RPBE": 2.85, "optB86b-vdW": 3.2}, "N-rich (where Ti vacancies cost nothing)": {"r²SCAN": 5.22, "PBEsol": 5.55, "RPBE": 4.41, "optB86b-vdW": 5.55}}, "binding energy of the lowest pair, eV": {"r²SCAN": 0.26, "PBEsol": 0.15, "RPBE": 0.21, "optB86b-vdW": 0.17}, "activation energy at a fixed concentration of vacancies, eV": {"r²SCAN": 3.01, "PBEsol": 3.01, "RPBE": 2.64, "optB86b-vdW": 3.04}, "r²SCAN binding energy of a pair 5.18 Å apart, partly with the quicker settings, eV": 0.01, "the path's highest hop that moves the guest": {"in which": "the guest moves 2.63 Å", "its top over the lowest pair, eV": {"r²SCAN": 1.52, "PBEsol": 1.59, "RPBE": 1.42, "optB86b-vdW": 1.57}}, "directions": "That barrier is for travel in all three dimensions.", "agreement": "r²SCAN, PBEsol, RPBE and optB86b-vdW put the migration barrier from 2.85 to 3.26 eV, a spread of 13% of r²SCAN's value."}, "rates": {"about": "Each is log₁₀ of a rate in s⁻¹, as ν exp(−E/kT) with that functional's energy. ν is 11 THz, the frequency in a sine-shaped well of the limiting hop's r²SCAN height, length and mass. That leaves out the entropy and the number of equivalent hops, which can add two or more decades, and an error of 0.1 eV is 0.75 decades at 400 °C.", "one pair's passages over the highest saddle": {"100 °C": {"r²SCAN": -31.0, "PBEsol": -29.8, "RPBE": -25.4, "optB86b-vdW": -30.2}, "400 °C": {"r²SCAN": -11.4, "PBEsol": -10.7, "RPBE": -8.3, "optB86b-vdW": -10.9}, "800 °C": {"r²SCAN": -2.3, "PBEsol": -1.8, "RPBE": -0.3, "optB86b-vdW": -2.0}}}, "the lowest form, in r²SCAN": {"form": "The guest is on a site of N, 0.18 Å from its centre. Empty site: N (2.8 Å from the guest).", "guest's nearest atoms' distances, Å": {"Ti": [2.35, 2.35, 2.41, 2.41, 2.46, 2.46], "N": [2.94, 2.94, 2.94, 2.94, 3.06, 3.06]}, "guest's Bader charge, e": -0.78, "guest's Bader volume, Å³": 18.7, "guest's moment, μB": 0.0, "relaxation volume, Å³": 19.4, "atoms around the guest (x y z from it, Å)": "Ti 0.00 2.33 -0.30; Ti 0.00 -0.30 2.33; Ti -2.40 -0.16 -0.16; Ti 2.40 -0.16 -0.16; Ti 0.00 -2.46 -0.15; Ti 0.00 -0.15 -2.46; N 2.13 2.02 -0.14; N 2.13 -0.14 2.02; N -2.13 2.02 -0.14; N -2.13 -0.14 2.02; N 0.00 2.02 -2.29; N 0.00 -2.29 2.02; N -2.14 -0.13 -2.26; N -2.14 -2.26 -0.13; N 2.14 -0.13 -2.26; N 2.14 -2.26 -0.13; N 0.00 -2.25 -2.25"}, "the highest saddle, in r²SCAN": {"on a hop in which": "an atom of N moves 3.03 Å", "guest's nearest atoms' distances, Å": {"N": [2.33, 2.74], "Ti": [2.35, 2.39, 2.39, 2.56, 2.57, 2.74]}, "guest's Bader charge, e": -0.6, "guest's Bader volume, Å³": 18.8, "guest's moment, μB": 0.0, "relaxation volume, Å³": 25.4, "atoms around the guest (x y z from it, Å)": "N -0.60 0.82 2.09; Ti 0.62 -0.62 2.18; Ti -2.25 -0.29 -0.74; Ti 0.29 2.26 -0.75; Ti 0.25 -2.50 -0.49; Ti 2.51 -0.24 -0.49; Ti 0.26 -0.26 -2.71; N -1.90 1.91 -0.52; N 2.49 -0.28 1.71; N 0.30 -2.49 1.71; N -1.92 -2.35 -0.50; N 2.36 1.93 -0.50; Ti -1.97 1.98 1.57; N -1.89 -0.23 -2.67; N 0.24 1.90 -2.67; N 2.38 -2.37 -0.48; Ti -1.85 -2.39 1.61; Ti 2.40 1.87 1.62"}, "path": {"about": "Energies here are r²SCAN's with the quicker settings, over form A, which is the lowest with the final ones. These hops can be repeated without end, and each round advances the guest by 1.5 Å along [1 0 1] on average.", "forms": {"A": {"energy, eV": 0.0, "form": "The guest is on a site of N, 0.18 Å from its centre. Empty site: N (2.8 Å from the guest)."}}, "hops": [{"from": "A", "to": "A", "in which": "an atom of N moves 3.03 Å", "top, eV": 3.28}, {"from": "A", "to": "A", "in which": "the guest moves 2.63 Å", "top, eV": 1.5}]}, "notes_on_the_results": {"doubts": ["A host atom's hop limits the path, and atoms can take wrong sites well under its top. Cycles with two host atoms on wrong sites weren't tried, so the barrier is an upper bound."]}, "run_times": ["r²SCAN relaxation of the perfect supercell, in our DFT code (128 atoms): 56 s on 16 vCPUs (AMD EPYC).", "r²SCAN single points at the full cutoff, on the fine mesh with a search for lower electronic states, and on the coarse mesh, in our DFT code, 7 runs (127 to 128 atoms): 344 to 1,302 s each on 32 vCPUs (AMD EPYC, Intel Xeon).", "single points in PBEsol, RPBE, optB86b-vdW, in our DFT code, 4 runs (127 to 128 atoms): 116 to 1,806 s each on 8 vCPUs (AMD EPYC, Intel Xeon).", "relaxations of a reference crystal or molecule in each functional, in our DFT code, 8 runs (2 atoms): 6 to 19 s each on 8 vCPUs (AMD EPYC).", "a search for forms and paths with the learned potential PET-OMat-S 1.0, which only proposes structures (127 atoms): 569 s on 8 vCPUs (AMD EPYC).", "a stretch of the search for the lowest path, which is many r²SCAN relaxations and elastic bands, in our DFT code (127 atoms): 1,871 s on 16 vCPUs (AMD EPYC).", "a search for single sites' forms with the learned potential PET-OMat-S 1.0, which only proposes structures, 2 runs (127 to 128 atoms): 61 to 340 s each on 4 vCPUs (AMD EPYC, Intel Xeon).", "r²SCAN relaxations of one site, in our DFT code, 2 runs (127 to 128 atoms): 56 to 101 s each on 8 vCPUs (AMD EPYC)."]}